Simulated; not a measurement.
{"material": "amorphous Sb₁₈As₈Te₄₇Se₂₇", "nominal_atomic_percent": {"As": 8.0, "Sb": 18.0, "Se": 27.0, "Te": 47.0}, "how_its_cells_were_made": "A learned potential (a NEP) cooled 6 melts of about 100 atoms (starting temperature 1200 K) at 0.7 K/ps, under 0.3 GPa, and another, PET-MAD, annealed them. VASP, in r²SCAN+rVV10 without spin, then relaxed each glass's atoms and volume at 0 K. The melts were cooled under a load, which was chosen to bring six trial glasses near their measured densities. So fast a quench leaves more disorder than a real glass has, and the composition may really crystallise or unmix.", "cell": "Number 6 of 6. One cell's values scatter about the glass's.", "atoms_in_the_cell": {"As": 8, "Sb": 18, "Se": 27, "Te": 47}, "structure": {"method": "A learned potential's quench, last relaxed in r²SCAN+rVV10 by our DFT code.", "cubic_cell_side_angstrom": 14.914, "positions_angstrom": {"As": [[0.39, 1.86, 3.18], [3.69, 11.02, 4.67], [7.95, 2.3, 6.99], [9.65, 8.22, 4.67], [1.51, 8.9, 10.82], [9.75, 1.04, 10.15], [13.47, 7.42, 5.84], [12.67, 4.17, 14.54]], "Sb": [[11.13, 12.28, 3.63], [0.36, 3.91, 12.27], [1.2, 12.66, 7.93], [11.33, 4.15, 11.18], [11.31, 3.65, 7.27], [12.49, 0.33, 1.74], [13.75, 0.42, 6.53], [5.68, 8.54, 6.89], [7.22, 6.71, 11.11], [8.37, 11.67, 9.93], [10.29, 12.92, 13.14], [3.95, 13.24, 1.56], [5.02, 1.91, 0.95], [2.84, 0.98, 12.87], [3.88, 4.72, 12.05], [13.0, 7.2, 9.83], [4.28, 4.11, 5.93], [8.08, 14.47, 1.84]], "Se": [[2.55, 5.8, 6.88], [14.88, 2.73, 6.7], [13.42, 4.49, 9.7], [5.76, 14.54, 14.78], [9.21, 3.7, 5.58], [0.64, 7.69, 12.75], [11.77, 7.15, 7.52], [0.45, 7.79, 8.99], [12.35, 6.45, 13.88], [10.06, 14.67, 3.73], [11.83, 1.6, 11.17], [5.6, 8.55, 12.14], [4.67, 2.29, 11.5], [13.49, 13.11, 2.8], [11.32, 1.06, 7.35], [12.84, 13.23, 13.75], [0.53, 1.37, 11.76], [1.91, 4.69, 10.36], [7.91, 13.66, 8.33], [12.96, 1.87, 3.82], [14.43, 14.31, 8.88], [2.06, 12.44, 3.64], [2.38, 3.98, 14.02], [14.84, 1.32, 0.87], [9.59, 4.14, 9.25], [7.14, 12.43, 12.26], [3.4, 0.67, 2.55]], "Te": [[2.34, 1.84, 7.69], [8.01, 1.24, 12.23], [1.57, 13.07, 14.59], [1.98, 9.31, 5.74], [4.08, 4.59, 2.65], [9.21, 8.19, 9.94], [8.45, 10.56, 5.1], [8.65, 7.74, 2.23], [10.19, 10.48, 7.39], [9.89, 0.7, 14.16], [6.88, 10.54, 2.42], [2.27, 14.52, 5.92], [10.74, 13.48, 10.27], [0.99, 4.59, 3.2], [3.92, 7.09, 8.6], [14.31, 5.82, 0.75], [10.62, 9.18, 0.73], [13.19, 10.7, 14.09], [7.89, 6.87, 7.37], [13.27, 4.99, 4.68], [10.62, 3.68, 1.31], [5.19, 0.98, 8.39], [5.98, 3.74, 8.28], [6.81, 4.28, 14.13], [11.27, 9.78, 12.3], [11.24, 5.87, 2.84], [11.88, 12.56, 6.57], [12.7, 10.42, 9.84], [0.17, 11.21, 10.97], [2.32, 8.63, 14.47], [5.17, 6.12, 0.62], [5.39, 10.66, 9.19], [4.46, 9.18, 2.96], [7.26, 2.17, 2.75], [6.07, 1.15, 5.48], [3.5, 13.87, 10.97], [8.74, 6.1, 13.4], [9.52, 11.76, 1.02], [14.33, 11.12, 6.2], [0.95, 8.19, 3.4], [1.14, 10.36, 1.39], [6.23, 6.12, 5.09], [12.17, 8.88, 4.01], [6.31, 13.04, 3.72], [3.12, 11.72, 12.73], [7.22, 10.13, 13.37], [5.58, 12.83, 7.48]]}}, "density": {"method": "The volume that VASP's r²SCAN+rVV10 gave after the learned potential's quench.", "known_error": "It was about 4% under the measured density in 32 chalcogenide glasses and films.", "g_per_cm3": 5.47}, "thermal_conductivity": {"method": "Calculated by the harmonic theory of Allen and Feldman, in r²SCAN+rVV10 without spin, by our plane-wave PAW DFT code. That relaxed the cell's atoms again at its volume, to 0.003 eV/Å, and found its force constants by perturbation theory, at 300 eV and Γ. They were interpolated to 4×4×4 wavevectors, with the long-ranged forces of the Born charges. A mode's diffusivity sums its couplings to the others by the heat flux, and we gave that sum's delta function a Gaussian's standard deviation of 0.29 meV, which is four spacings of the lower half of the modes. The modes have Bose–Einstein statistics, and the structure is frozen at every temperature. Anharmonicity, the long free paths of sound waves, any electrons' heat and a film's interfaces are left out.", "known_error": "It usually reads low, and it failed its check on changes. For about 35 chalcogenide glasses and films at room temperature, it gave a median of about 0.75 of the measured value, and 0.6 to 1.15 for eight in ten. Most bulk selenides read about 0.7, as did Ge₂Sb₂Te₅, the best-measured film, while one laboratory's films and two Te-rich glasses mostly read high. It followed the changes among bulk Ge–Ga–Se glasses, but among like tellurides it did worse than assuming none. Other temperatures are unchecked, and many such glasses soften or crystallise below 600 K.", "at_300_k_w_per_m_k": 0.135, "along_x_y_and_z_at_300_k_w_per_m_k": [0.142, 0.139, 0.123], "by_temperature_w_per_m_k": {"100 K": 0.127, "150 K": 0.131, "200 K": 0.133, "250 K": 0.134, "300 K": 0.135, "400 K": 0.135, "500 K": 0.136, "600 K": 0.136}}, "dielectric_response": {"method": "Perturbation theory in r²SCAN+rVV10 by our DFT code, on one shifted k-point, with the ions' part from the harmonic modes at Γ. One soft mode can dominate that part in a cell.", "known_error": "These weren't checked against measurements, and defect levels in a quenched cell's gap can inflate them. In 99 chalcogenide cells the electronic constant was a median 6% above that of a method in VASP, and the static one 9%. In this cell, the program warned that the k-points may be too few for this response.", "electronic_dielectric_constant": 15.0, "static_dielectric_constant": 33.6, "mean_born_charges_e": {"As": 1.58, "Sb": 3.28, "Se": -1.92, "Te": -0.42}}, "run_times": ["r²SCAN+rVV10 relaxation, perturbation theory with a field and Allen–Feldman sums in our DFT code (100 atoms): 2,934 s on 16 vCPUs (AMD EPYC)."]}